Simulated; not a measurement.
{"formula": "C10H18Cl4CoN2O2", "space_group": "P-1", "property": "orbital make-up of the electronic states", "method": {"name": "r²SCAN+rVV10, with Löwdin's projections of the states", "program": "our DFT code", "known_error": "In our tests on 61 crystals, our DFT code and VASP agreed within 0.05 eV on a centre and 1 point on a share nine times in ten, but another choice of orbitals often changes a share by 10 to 60% of itself, and typically moves a centre by 0.1 eV, or by 0.3 for an early metal's d and 0.7 for a metal's p."}, "notes": ["Our DFT code projects the states on free atoms' orbitals, made orthogonal by Löwdin's method, and our own script averages over energy, so counts and shares are approximate.", "A shell's centre is the mean energy of the middle 80% of its filled states, over all its element's atoms, and its marks are the means around their 10% and 90% points. Its count includes its share of the bonds, so a formally empty shell has one too.", "Energies are from the valence-band top, and states are counted down to −12 eV. A shell may have gaps between its marks, so its centre is a mean and needn't be a level. Weight in a distant band can pull a mark far out, and the centre too.", "The shares of the highest filled and the lowest empty state are means over any states that are degenerate with them. Those within 0.3 eV can differ, since a flatter band nearby can outweigh that state.", "The rest of the states lies in shells that aren't named, such as most elements' outer s, or in no orbital, as between the atoms. Most metals' empty p shells aren't projected on, so their neighbours' counts and shares take in part of that weight.", "The remaining notes are on the crystal's structure and ground state.", "Without a U, the gap in r²SCAN+rVV10 of a compound with moments on an open d shell can be several times too narrow.", "r²SCAN+rVV10 can choose the wrong magnetic order, or give one to a crystal that really has none."], "caution": "Some of these results are doubtful; see the notes after them.", "structure": {"cell": {"a": 7.318, "b": 7.877, "c": 13.708, "alpha": 91.84, "beta": 96.13, "gamma": 98.69}, "sites": [["N", "2i", 0.1335, 0.2533, 0.2058], ["N", "2i", 0.1522, 0.1526, 0.407], ["H", "2i", 0.0157, -0.0034, 0.2242], ["H", "2i", 0.0285, 0.4673, 0.2612], ["H", "2i", 0.0194, 0.0871, 0.4112], ["H", "2i", 0.0587, 0.3865, 0.4358], ["H", "2i", 0.107, 0.7352, 0.7233], ["H", "2i", 0.1628, 0.3763, 0.8809], ["H", "2i", 0.2308, 0.8381, 0.8626], ["H", "2i", 0.2367, 0.0238, 0.179], ["H", "2i", 0.2237, 0.1519, 0.4759], ["H", "2i", 0.2596, 0.9381, 0.3536], ["H", "2i", 0.2674, 0.3233, 0.2103], ["H", "2i", 0.2761, 0.4058, 0.3887], ["H", "2i", 0.2857, 0.8413, 0.5338], ["H", "2i", 0.3072, 0.3557, 0.0517], ["H", "2i", 0.3208, 0.7371, 0.1857], ["H", "2i", 0.3129, 0.9657, 0.6266], ["H", "2i", 0.3734, 0.8122, 0.0311], ["H", "2i", 0.3932, 0.143, 0.3402], ["Co", "2i", 0.3612, 0.3239, 0.678], ["C", "2i", 0.0339, 0.3353, 0.2808], ["C", "2i", 0.0464, 0.2602, 0.1045], ["C", "2i", 0.0783, 0.3295, 0.9376], ["C", "2i", 0.1141, 0.7136, 0.0847], ["C", "2i", 0.136, 0.3328, 0.3821], ["C", "2i", 0.1435, 0.7904, 0.9178], ["C", "2i", 0.1547, 0.0726, 0.2321], ["C", "2i", 0.1585, 0.3173, 0.0328], ["C", "2i", 0.2243, 0.7771, 0.0128], ["C", "2i", 0.2529, 0.0703, 0.3346], ["O", "2i", 0.188, 0.69, 0.177], ["O", "2i", 0.225, 0.9202, 0.5704], ["Cl", "2i", 0.0593, 0.2818, 0.6225], ["Cl", "2i", 0.4085, 0.1062, 0.7798], ["Cl", "2i", 0.4439, 0.5775, 0.7657], ["Cl", "2i", 0.4697, 0.708, 0.448]], "relaxed_in": "r²SCAN+rVV10", "starting_structure": "a measured one from the Crystallography Open Database"}, "values": {"filled_shells": {"N 2p": {"electrons_per_atom": 3.0, "centre_eV": -7.94, "lower_mark_eV": -10.2, "upper_mark_eV": -4.4}, "H 1s": {"electrons_per_atom": 0.6, "centre_eV": -6.58, "lower_mark_eV": -9.9, "upper_mark_eV": -4.3}, "Co 3d": {"electrons_per_atom": 7.3, "centre_eV": -2.09, "lower_mark_eV": -4.3, "upper_mark_eV": 0.0}, "C 2p": {"electrons_per_atom": 2.7, "centre_eV": -5.77, "lower_mark_eV": -9.5, "upper_mark_eV": -2.0}, "O 2p": {"electrons_per_atom": 4.8, "centre_eV": -5.24, "lower_mark_eV": -9.0, "upper_mark_eV": -2.3}, "Cl 3p": {"electrons_per_atom": 5.6, "centre_eV": -2.59, "lower_mark_eV": -4.2, "upper_mark_eV": -1.3}}, "shares_within_0.3_eV_of_the_valence_band_top_percent": {"Co 3d": 78, "Cl 3p": 20, "the rest": 1}, "shares_within_0.3_eV_of_the_conduction_band_bottom_percent": {"Co 3d": 82, "Cl 3p": 13, "H 1s": 1, "the rest": 5}, "shares_of_the_highest_filled_state_percent": {"Co 3d": 76, "Cl 3p": 22, "C 2p": 1, "the rest": 1}, "shares_of_the_lowest_empty_state_percent": {"Co 3d": 81, "Cl 3p": 12, "H 1s": 1, "the rest": 6}, "other_spins_edge_below_the_valence_band_top_eV": 0.77, "other_spins_edge_above_the_conduction_band_bottom_eV": 1.16, "top_and_bottom_have_opposite_spins": false}, "ground_state": {"method": "r²SCAN+rVV10", "program": "our DFT code", "energy_above_hull_meV_per_atom": 138, "magnetic_order": "ferromagnetic", "kind_of_order_is_decided_in_this_method": false}, "notes_on_the_results": {"notes": ["What a shell has below the lowest energy that is counted, as in the 2s bands of N, O and F, is left out, so its count can be short. That limit may run through a band here, so the marks and centres of N 2p may depend on it.", "The remaining notes are on the crystal's structure and ground state.", "Its volume ends 6% smaller than in the measured structure from which it began. The calculation leaves out thermal and zero-point expansion.", "The magnetic order is undecided, since the lowest states are too close to rank with confidence.", "The gap depends on the order: in r²SCAN+rVV10 and on the same k-points, another state, with opposed spins and no net moment, has a gap that is 0.06 eV wider."]}, "run_times": {"this_property": ["Our DFT code, r²SCAN+rVV10 single point with density of states (74 atoms, 48 k-points, 224-point k-mesh for the density of states, spin-polarised): 25 min on 16 vCPUs (Intel Xeon)."]}}